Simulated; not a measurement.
{"step": "SiCl3OC(CH3)(CHC(CH3)(O))* → SiCl2OC(CH3)(CHC(CH3)(O))* + Cl*", "face": "MnP-type RhSi(011)", "about": "Part of a network of reactions for the thermal atomic layer deposition of RhSi on itself. The slab was cut from the crystal at rev-vdW-DF2's lattice (a = 5.570, b = 3.107, c = 6.393 Å), and is 7.0 Å thick, with its lowest 50% of atoms held and Si outermost. In rev-vdW-DF2 it had the lowest surface energy of 38 endings of 9 low-index faces that aren't polar, each in its smallest cell, at chemical potentials midway between those of the film's equilibria with its two neighbouring solids. In rev-vdW-DF2's tests of this slab with Cl, CO and an adatom, a finer k-mesh than the energies' moved an energy of adsorption by up to 0.02 eV (1.2%), and more held layers by 0.05 eV (3.8%), where the percentages are of those energies' mean size. The film is taken to be this form of the crystal, though it may grow in another, or be amorphous.", "method": "Plane-wave PAW DFT in our DFT code. rev-vdW-DF2 made the structures and vibrations, from starts that learned potentials proposed, and r²SCAN+rVV10, optB88-vdW and RPBE are single points on those structures. optB88-vdW is close kin to rev-vdW-DF2, so their agreement shows little, and RPBE has no dispersion, so it binds large fragments too weakly. A star marks what is adsorbed. Each fragment is alone in its cell on a clean face, where a film that grows is crowded and rough. Energies are electronic, with no zero-point energy unless they say so. The slab is Rh48Si48, with its lowest 48 atoms held, in a cell of 1.58 nm² by 25 Å, with a dipole correction. Its k-mesh is 2×2 shifted for structures and 2×2 shifted for energies, which are extrapolated from a Gaussian smearing of 0.2 eV. Each energy had a search for lower electronic states. rev-vdW-DF2's also tested for a magnet, and the other methods have spin only where it found one. Wavenumbers are with the slab held still, so by the reduced mass the stretch of a bond to one of its atoms is too low, by up to about half where that atom is much the lighter. Reactants and products are each at their lowest found, and apart, from runs that aren't among those timed here. For a metal complex that any cycle doses, a whole silane, H2, O2, O3 and N2O, that is only among the forms in which it lands from the gas. Free molecules and solids were relaxed in rev-vdW-DF2 too, in cells and meshes of their own, and each method has one cutoff for them and the slab. Atoms count as bonded within 1.22 times the sum of their covalent radii plus 0.1 Å, and hollows of different stacking aren't told apart.", "search": "The learned potential PET-MAD began 18 scans and 40 guesses with the bonds half made, and refined the lowest, which it also tried at 24 other places. Another learned potential climbed from 32 copies of the lowest tops. DFT tried 4 of the lowest paths, and a lower one may exist. Moves between sites and conformers are taken to be faster than the step. One calculator jumped between all these structures, which is the likely cause of any warning on its trajectory's energy.", "known_errors": ["Against 15 barriers of small molecules on Ru, Rh, Ir and NiAl, derived from measurements (three are those of functionals that match molecular beams, one of them RPBE), the mean absolute error was 0.41 eV (46% of the mean size) in rev-vdW-DF2, 0.50 (55%) in r²SCAN+rVV10, 0.35 (39%) in optB88-vdW and 0.16 (18%) in RPBE. On average rev-vdW-DF2 put the 7 from the gas 0.56 eV (77%) too low, the 5 splittings on the surface 0.29 eV (31%) too low and the 3 recombinations 0.28 eV (22%) too high. In rev-vdW-DF2, 29 differences between them of over 0.2 eV (0.87 on average) were 58% off, and 86% had the right sign. So rev-vdW-DF2 missed our pass mark (0.2 eV and 25%, with differences under 50% off and 85% right in sign). RPBE met it. Trends between faces are barely tested. No measured case had a halogen, a precursor or a large ligand, or was on Mo or a silicide.", "A random 162 steps were searched again on PET-MAD alone, about three times as hard and from another seed. In rev-vdW-DF2 its top was over 0.1 eV lower (about 14% of a typical barrier) in 24, and that much higher in 11. Only 10 of the lower ones were converged saddles that lead to the products, and those were at most 0.5 eV lower.", "As a test of the program alone, VASP made r²SCAN+rVV10 single points on the same structures for 1099 steps of smaller fragments without spin. Its barriers differed from our DFT code's by a mean 0.004 eV (0.6% of their mean size), and by at most 0.03."], "outcome": "The top is a saddle that was converged on DFT's forces, with a negative curvature along its mode. DFT relaxations from its two sides gave the structures before and after it. Those could stop at 0.05 eV/Å, so either may be a shelf and no true minimum.", "top_above_the_reactants_eV": {"rev-vdW-DF2": 0.83, "r²SCAN+rVV10": 0.94, "optB88-vdW": 0.88, "RPBE": 1.03, "range": "0.20 eV, 22% of their mean size (0.11 eV without RPBE)"}, "top_above_the_free_molecule_eV": {"rev-vdW-DF2": -1.28, "r²SCAN+rVV10": -1.46, "optB88-vdW": -1.42, "RPBE": 0.66, "range": "2.12 eV, 176% of their mean size (0.18 eV without RPBE)", "signs": "differ, but only by RPBE's"}, "reaction_energy_eV": {"rev-vdW-DF2": -1.36, "r²SCAN+rVV10": -1.37, "optB88-vdW": -1.26, "RPBE": -1.01, "range": "0.36 eV, 29% of their mean size (0.11 eV without RPBE)", "signs": "agree"}, "rates": {"about": "By transition-state theory, at kT/h over the highest in free energy of the top and the two sides, with no tunnelling, diffusion or count of equivalent paths. Where two fragments meet, a constant is per site, and is to be multiplied by both coverages. The adsorbate's atoms vibrate harmonically on a rigid slab, with imaginary modes and those under 50 cm⁻¹ raised to that, which understates the entropy of what is loosely bound.", "°C": [200, 300, 400], "forward": {"rev-vdW-DF2_zero_point_change_to_the_top_eV": -0.02, "rev-vdW-DF2_prefactor_over_the_top_at_300_°C_per_s": "1.5e+12", "log10_rate_constant_per_s": {"rev-vdW-DF2": [3.6, 5.1, 6.2], "r²SCAN+rVV10": [2.4, 4.1, 5.3], "optB88-vdW": [3.0, 4.6, 5.8], "RPBE": [1.5, 3.4, 4.7], "range": [2.1, 1.7, 1.5], "range_without_RPBE": [1.2, 1.0, 0.9]}}, "backward": {"rev-vdW-DF2_zero_point_change_to_the_top_eV": 0.0, "rev-vdW-DF2_prefactor_over_the_top_at_300_°C_per_s": "2.7e+12", "log10_rate_constant_per_s": {"rev-vdW-DF2": [-10.9, -6.8, -3.9], "r²SCAN+rVV10": [-12.3, -7.9, -4.9], "optB88-vdW": [-10.4, -6.4, -3.6], "RPBE": [-9.3, -5.5, -2.9], "range": [3.0, 2.4, 2.0], "range_without_RPBE": [1.9, 1.5, 1.3]}}, "from_the_gas": {"about": "Of an ideal gas that is trapped at every collision, and then either leaves or takes this step, on 15 sites a nm².", "collisions_per_site_and_s_at_10_Pa": [5300.0, 4800.0, 4400.0], "log10_chance_per_collision": {"rev-vdW-DF2": [0.0, 0.0, 0.0], "r²SCAN+rVV10": [0.0, 0.0, 0.0], "optB88-vdW": [0.0, 0.0, 0.0], "RPBE": [-14.4, -13.1, -12.1], "range": [14.4, 13.1, 12.1], "range_without_RPBE": [0.0, 0.0, 0.0]}}}, "in_rev-vdW-DF2": {"apart": {"SiCl3OC(CH3)(CHC(CH3)(O))*": "O to 1 Si; C to 1 Si", "SiCl2OC(CH3)(CHC(CH3)(O))*": "O to 1 Si; C to 1 Si; Si to 2 Rh; Cl to 1 Si", "Cl*": "Cl to 1 Si"}, "along_the_path": {"before": {"eV_against_the_top_on_the_structures_mesh": -0.82, "parting_Si15–Cl17_Å": 2.04, "bonded": "O to 1 Si; C to 1 Si"}, "top": {"eV_against_the_top_on_the_structures_mesh": 0.0, "parting_Si15–Cl17_Å": 2.27, "bonded": "O to 1 Si; C to 1 Si; Si to 1 Rh; Cl to 1 Si; Cl to 1 Rh"}, "after": {"eV_against_the_top_on_the_structures_mesh": -1.34, "parting_Si15–Cl17_Å": 3.67, "bonded": "O to 1 Si; C to 1 Si; Si to 1 Rh; Cl to 1 Si"}}, "at_the_top": {"bonds_to_the_slab_Å": {"O6–Si(s)": [1.7], "C9–Si(s)": [1.95], "Si15–Rh(s)": [2.88], "Cl17–Si(s)": [2.33], "Cl18–Rh(s)": [2.63]}, "own_bonds_Å": {"C1–C5": 1.49, "C5–O6": 1.38, "C5–C7": 1.36, "C7–C9": 1.51, "C9–C10": 1.52, "C9–O14": 1.45, "O14–Si15": 1.62, "Si15–Cl16": 2.08, "Si15–Cl17": 2.27, "Si15–Cl18": 2.13}, "bader_charge_e": -1.63, "bader_charges_e": {"C1": 0.03, "C5": 0.49, "O6": -1.34, "C7": -0.05, "C9": -0.12, "C10": 0.03, "O14": -1.33, "Si15": 2.6, "Cl16": -0.71, "Cl17": -0.7, "Cl18": -0.67}, "work_function_eV": {"clean": 4.84, "with_it": 4.88}, "d_band_centre_of_the_bonded_atoms_when_clean_eV": -2.08, "largest_move_of_a_slab_atom_Å": 0.33, "wavenumbers_cm-1": "104i 44 53 71 81 89 105 130 149 154 181 194 198 223 228 229 250 260 302 337 370 418 423 479 497 507 598 646 754 794 852 912 994 999 1013 1026 1071 1143 1157 1283 1351 1354 1405 1414 1419 1429 1573 2910 2936 2968 3005 3036 3039 3079", "structure_Å": "C1 0.00 0.00 2.70; H2 0.47 0.49 3.58; H3 -0.06 0.76 1.90; H4 -1.02 -0.32 2.97; C5 0.85 -1.15 2.28; O6 2.12 -0.75 1.88; C7 0.46 -2.45 2.37; H8 -0.58 -2.61 2.68; C9 1.25 -3.72 2.20; C10 2.67 -3.68 2.75; H11 3.16 -4.66 2.61; H12 2.64 -3.44 3.83; H13 3.27 -2.92 2.24; O14 0.51 -4.73 2.93; Si15 0.27 -6.30 2.60; Cl16 0.14 -7.21 4.47; Cl17 -1.98 -6.46 2.35; Cl18 2.03 -7.34 1.99; Si(s) 2.42 -0.80 0.21; Si(s) 1.14 -4.04 0.28; Rh(s) 0.89 -6.43 -0.21; Si(s) -1.45 -6.74 0.09"}}, "notes": ["SiCl3OC(CH3)(CHC(CH3)(O))* is taken as it lands from the gas, with no full bond from its Si to the slab. A form with one may be much lower, and may be the one in which it lands on another face."], "run_times": ["a search for a fragment's poses with the learned potential PET-MAD (114 atoms): 1,246 s on 16 vCPUs (AMD EPYC).", "a search for a step's saddles with the learned potential PET-MAD (114 atoms): 1,532 s on 16 vCPUs (AMD EPYC).", "rev-vdW-DF2 search for a saddle and its ends in our DFT code, with the learned potential PET-MAD choosing the steps, 2 runs (114 atoms): 2,057 to 5,159 s each on 16 vCPUs (Intel Xeon).", "rev-vdW-DF2 relaxation of a slab in our DFT code (96 atoms): 34 s on 16 vCPUs (AMD EPYC).", "rev-vdW-DF2 single point on a slab in our DFT code, with a search for lower electronic states, 3 runs (96 to 114 atoms): 30 to 270 s each on 16 vCPUs (AMD EPYC).", "r²SCAN+rVV10 single point on a slab in our DFT code, with a search for lower electronic states, 2 runs (96 to 114 atoms): 138 to 245 s each on 16 vCPUs (AMD EPYC, Intel Xeon).", "optB88-vdW single point on a slab in our DFT code, with a search for lower electronic states, 2 runs (96 to 114 atoms): 26 to 80 s each on 16 vCPUs (AMD EPYC, Intel Xeon).", "RPBE single point on a slab in our DFT code, with a search for lower electronic states, 2 runs (96 to 114 atoms): 19 to 31 s each on 16 vCPUs (AMD EPYC).", "searches for saddles and their ends with a learned potential, and not DFT (114 atoms): 14 s on one shared H100.", "rev-vdW-DF2 force constants of an adsorbate by finite differences in our DFT code, 3 runs (114 atoms): 1,210 to 1,697 s each on 16 vCPUs (Intel Xeon)."]}